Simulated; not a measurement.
{"series": "added N (1/8 for each (1×1) cell), on bare fcc (110) faces of the class: metal", "what_changes": "the material, and with it the slab's cell and thickness", "about": "These values are gathered from the members' own records, and the series may have further members that aren't given here. A pair of members is compared in the methods that have both. The methods disagree on it if two put it in opposite orders, each by more than any stated margin, and it's otherwise too close to tell if one is within that margin. Signs are counted likewise. A percentage is null where the mean size is within the margin. Agreement between methods doesn't show that they're right.", "quantities": [{"quantity": "the mean energy of 1/2 N₂(g) → N(surface), in eV", "methods_and_checks": ["r²SCAN+rVV10, on the lowest structures that a search on learned potentials and DFT's relaxations found. A mean or a change counts from the starting surface. RPBE and rev-vdW-DF2 are single points on the r²SCAN+rVV10 structures and lattice, and of those only rev-vdW-DF2 has dispersion. The cell keeps the untreated lattice, so a modified layer can be strained. Energies have no zero-point, thermal or spin–orbit terms, and none is a barrier. Against measurements, r²SCAN+rVV10 overbound atoms on metals by a mean 12% of their bonds (28% for halogens), where RPBE erred by 5%, and its shifts of levels were off by 38%. Both missed our marks."], "members": [{"member": "bare Al(110), at 1.1 per nm²", "note": "The added atoms lie on the surface, and break none of its back bonds.", "r²SCAN+rVV10": -1.38, "RPBE": -0.7, "rev-vdW-DF2": -1.25}, {"member": "bare Cu(110), at 1.4 per nm²", "note": "The added atoms lie on the surface, and break none of its back bonds.", "r²SCAN+rVV10": 0.77, "RPBE": 1.31, "rev-vdW-DF2": 0.92}], "agreement": {"margin": 0.03, "all methods": {"on_each_member's_sign": {"agree": 2, "disagree": 0}, "on_each_pair's_order": {"agree": 1, "disagree": 0}}, "RPBE against r²SCAN+rVV10": {"on_each_member's_sign": {"agree": 2, "disagree": 0}, "on_each_pair's_order": {"agree": 1, "disagree": 0}, "mean_difference": 0.61, "mean_absolute_difference_as_percent_of_the_mean_size": 56.7, "mean_absolute_difference_in_changes_between_members_as_percent_of_their_mean_size": 6.5}, "rev-vdW-DF2 against r²SCAN+rVV10": {"on_each_member's_sign": {"agree": 2, "disagree": 0}, "on_each_pair's_order": {"agree": 1, "disagree": 0}, "mean_difference": 0.14, "mean_absolute_difference_as_percent_of_the_mean_size": 13.0, "mean_absolute_difference_in_changes_between_members_as_percent_of_their_mean_size": 0.9}}}, {"quantity": "the change of the work function, in eV", "methods_and_checks": ["r²SCAN+rVV10, on the lowest structures that a search on learned potentials and DFT's relaxations found. A mean or a change counts from the starting surface. RPBE and rev-vdW-DF2 are single points on the r²SCAN+rVV10 structures and lattice, and of those only rev-vdW-DF2 has dispersion. The cell keeps the untreated lattice, so a modified layer can be strained. Energies have no zero-point, thermal or spin–orbit terms, and none is a barrier. Against measurements, r²SCAN+rVV10 overbound atoms on metals by a mean 12% of their bonds (28% for halogens), where RPBE erred by 5%, and its shifts of levels were off by 38%. Both missed our marks."], "members": [{"member": "bare Al(110), at 1.1 per nm²", "r²SCAN+rVV10": -0.02, "RPBE": -0.04, "rev-vdW-DF2": -0.04}, {"member": "bare Cu(110), at 1.4 per nm²", "r²SCAN+rVV10": 0.17, "RPBE": 0.16, "rev-vdW-DF2": 0.17}], "agreement": {"margin": 0.03, "all methods": {"on_each_member's_sign": {"agree": 1, "disagree": 0, "too_close_to_tell": 1}, "on_each_pair's_order": {"agree": 1, "disagree": 0}}, "RPBE against r²SCAN+rVV10": {"on_each_member's_sign": {"agree": 1, "disagree": 0, "too_close_to_tell": 1}, "on_each_pair's_order": {"agree": 1, "disagree": 0}, "mean_difference": -0.015, "mean_absolute_difference_as_percent_of_the_mean_size": 15.8, "mean_absolute_difference_in_changes_between_members_as_percent_of_their_mean_size": 5.3}, "rev-vdW-DF2 against r²SCAN+rVV10": {"on_each_member's_sign": {"agree": 1, "disagree": 0, "too_close_to_tell": 1}, "on_each_pair's_order": {"agree": 1, "disagree": 0}, "mean_difference": -0.01, "mean_absolute_difference_as_percent_of_the_mean_size": 10.5, "mean_absolute_difference_in_changes_between_members_as_percent_of_their_mean_size": 10.5}}}]}